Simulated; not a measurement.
{"formula": "NaZnZr2F11", "space_group": "C2/m", "property": "infrared spectrum", "method": {"name": "r²SCAN, from the harmonic vibrations at Γ and the Born charges", "program": "dft", "known_error": "In our tests of r²SCAN on 200 measured infrared and Raman lines of 41 crystals, half of the frequencies were within 1.6% and nine in ten within 7%, soft ones worst, but no intensity was compared with a measurement."}, "notes": ["By symmetry, the optical modes are 10Ag + 8Bg, seen in Raman spectra alone; and 9Au + 15Bu, seen in infrared spectra alone.", "Only a few kinds of bond are examined in naming a mode's motion, so it may also stretch others.", "The lines are at their harmonic, transverse frequencies, and a negative one is imaginary. Stability away from Γ wasn't calculated. Intensities are areas, averaged over directions and for a mole of the formula as it's written. A relative one has the largest as 100, and is null where symmetry forbids the line. Brackets give the direction of the field that is absorbed. Only the main shares of the kinetic energy are given.", "The remaining notes are on the crystal's structure and ground state.", "The gap of a halide in r²SCAN is typically 25 to 35% too narrow, by our tests."], "caution": "Some of these results are doubtful; see the notes after them.", "values": {"infrared_active_lines": 24, "strongest_line_cm-1": null, "as_calculated_for_the_unstable_structure": {"strongest_line_cm-1": 435, "its_intensity_km_per_mol": 1136, "total_intensity_km_per_mol": 5051, "highest_polar_longitudinal_frequency_cm-1": 676, "lines": [{"frequency_cm-1": -66, "symmetry": "Bu (⊥ b)", "relative_intensity": 5, "raman_active": false, "kinetic_energy": "Na 87%"}, {"frequency_cm-1": 16, "symmetry": "Bg", "relative_intensity": null, "raman_active": true, "kinetic_energy": "F 100%"}, {"frequency_cm-1": 28, "symmetry": "Bu (⊥ b)", "relative_intensity": 3, "raman_active": false, "kinetic_energy": "F 94%"}, {"frequency_cm-1": 78, "symmetry": "Ag", "relative_intensity": null, "raman_active": true, "kinetic_energy": "F 85%"}, {"frequency_cm-1": 83, "symmetry": "Bg", "relative_intensity": null, "raman_active": true, "kinetic_energy": "F 97%"}, {"frequency_cm-1": 90, "symmetry": "Au (∥ b)", "relative_intensity": 2, "raman_active": false, "kinetic_energy": "F 92%"}, {"frequency_cm-1": 109, "symmetry": "Au (∥ b)", "relative_intensity": 2, "raman_active": false, "kinetic_energy": "F 90%"}, {"frequency_cm-1": 111, "symmetry": "Bu (⊥ b)", "relative_intensity": 2, "raman_active": false, "kinetic_energy": "F 96%"}, {"frequency_cm-1": 133, "symmetry": "Bu (⊥ b)", "relative_intensity": 18, "raman_active": false, "kinetic_energy": "F 84%"}, {"frequency_cm-1": 135, "symmetry": "Au (∥ b)", "relative_intensity": 26, "raman_active": false, "kinetic_energy": "F 77%, Zn 16%"}, {"frequency_cm-1": 136, "symmetry": "Bg", "relative_intensity": null, "raman_active": true, "kinetic_energy": "F 77%, Zr 23%"}, {"frequency_cm-1": 140, "symmetry": "Ag", "relative_intensity": null, "raman_active": true, "kinetic_energy": "F 95%"}, {"frequency_cm-1": 175, "symmetry": "Ag", "relative_intensity": null, "raman_active": true, "kinetic_energy": "F 65%, Zr 35%"}, {"frequency_cm-1": 182, "symmetry": "Bu (⊥ b)", "relative_intensity": 4, "raman_active": false, "kinetic_energy": "Zn 55%, Zr 28%, F 16%"}, {"frequency_cm-1": 182, "symmetry": "Bg", "relative_intensity": null, "raman_active": true, "kinetic_energy": "F 71%, Zr 29%"}, {"frequency_cm-1": 193, "symmetry": "Au (∥ b)", "relative_intensity": 0, "raman_active": false, "kinetic_energy": "Zn 44%, Na 32%, F 22%"}, {"frequency_cm-1": 203, "symmetry": "Bu (⊥ b)", "relative_intensity": 23, "raman_active": false, "kinetic_energy": "Zn 54%, F 44%"}, {"frequency_cm-1": 205, "symmetry": "Au (∥ b)", "relative_intensity": 1, "raman_active": false, "kinetic_energy": "F 99%"}, {"frequency_cm-1": 217, "symmetry": "Bu (⊥ b)", "relative_intensity": 9, "raman_active": false, "kinetic_energy": "F 70%, Na 15%"}, {"frequency_cm-1": 219, "symmetry": "Ag", "relative_intensity": null, "raman_active": true, "kinetic_energy": "F 77%, Zr 23%"}, {"frequency_cm-1": 219, "symmetry": "Bg", "relative_intensity": null, "raman_active": true, "kinetic_energy": "F 81%, Zr 19%"}, {"frequency_cm-1": 237, "symmetry": "Bu (⊥ b)", "relative_intensity": 2, "raman_active": false, "kinetic_energy": "Na 45%, F 44%"}, {"frequency_cm-1": 247, "symmetry": "Bg", "relative_intensity": null, "raman_active": true, "kinetic_energy": "F 99%"}, {"frequency_cm-1": 266, "symmetry": "Ag", "relative_intensity": null, "raman_active": true, "kinetic_energy": "F 78%, Zr 22%"}, {"frequency_cm-1": 269, "symmetry": "Bu (⊥ b)", "relative_intensity": 43, "raman_active": false, "kinetic_energy": "F 58%, Zn 22%"}, {"frequency_cm-1": 286, "symmetry": "Bu (⊥ b)", "relative_intensity": 4, "raman_active": false, "kinetic_energy": "F 32%, Na 26%, Zr 25%"}, {"frequency_cm-1": 296, "symmetry": "Au (∥ b)", "relative_intensity": 2, "raman_active": false, "kinetic_energy": "Na 52%, Zr 20%, F 19%"}, {"frequency_cm-1": 335, "symmetry": "Ag", "relative_intensity": null, "raman_active": true, "kinetic_energy": "Zr 67%, F 33%"}, {"frequency_cm-1": 358, "symmetry": "Au (∥ b)", "relative_intensity": 5, "raman_active": false, "kinetic_energy": "F 96%"}, {"frequency_cm-1": 375, "symmetry": "Bg", "relative_intensity": null, "raman_active": true, "kinetic_energy": "F 85%, Zr 15%", "motion": "stretches Zr–F"}, {"frequency_cm-1": 398, "symmetry": "Au (∥ b)", "relative_intensity": 0, "raman_active": false, "kinetic_energy": "F 90%"}, {"frequency_cm-1": 408, "symmetry": "Bu (⊥ b)", "relative_intensity": 36, "raman_active": false, "kinetic_energy": "F 94%", "motion": "stretches Zr–F"}, {"frequency_cm-1": 425, "symmetry": "Bg", "relative_intensity": null, "raman_active": true, "kinetic_energy": "F 90%", "motion": "stretches Zr–F"}, {"frequency_cm-1": 429, "symmetry": "Ag", "relative_intensity": null, "raman_active": true, "kinetic_energy": "F 92%", "motion": "stretches Zr–F and Zn–F"}, {"frequency_cm-1": 435, "symmetry": "Au (∥ b)", "relative_intensity": 100, "raman_active": false, "kinetic_energy": "F 72%, Zr 28%", "motion": "stretches Zr–F"}, {"frequency_cm-1": 466, "symmetry": "Bu (⊥ b)", "relative_intensity": 16, "raman_active": false, "kinetic_energy": "F 98%", "motion": "stretches Zr–F"}, {"frequency_cm-1": 505, "symmetry": "Bu (⊥ b)", "relative_intensity": 61, "raman_active": false, "kinetic_energy": "F 92%", "motion": "stretches Zr–F"}, {"frequency_cm-1": 517, "symmetry": "Ag", "relative_intensity": null, "raman_active": true, "kinetic_energy": "F 94%", "motion": "stretches Zr–F"}, {"frequency_cm-1": 553, "symmetry": "Bu (⊥ b)", "relative_intensity": 70, "raman_active": false, "kinetic_energy": "F 85%, Zr 15%", "motion": "stretches Zr–F"}, {"frequency_cm-1": 585, "symmetry": "Ag", "relative_intensity": null, "raman_active": true, "kinetic_energy": "F 82%, Zr 18%", "motion": "stretches Zr–F"}, {"frequency_cm-1": 610, "symmetry": "Ag", "relative_intensity": null, "raman_active": true, "kinetic_energy": "F 99%", "motion": "stretches Zr–F"}, {"frequency_cm-1": 631, "symmetry": "Bu (⊥ b)", "relative_intensity": 11, "raman_active": false, "kinetic_energy": "F 97%", "motion": "stretches Zr–F"}]}}, "structure": {"cell": {"a": 9.111, "b": 6.712, "c": 7.77, "beta": 116.36}, "sites": [["Na", "2a", 0, 0, 0], ["Zn", "2c", 0, 0, 0.5], ["Zr", "4i", 0.4935, 0, 0.764], ["F", "2d", 0, 0.5, 0.5], ["F", "4g", 0, 0.3277, 0], ["F", "4i", 0.2456, 0, 0.6506], ["F", "4i", 0.2673, 0, 0.1068], ["F", "8j", 0.0171, 0.2043, 0.3133]], "relaxed_in": "r²SCAN", "starting_structure": "a measured one from the Crystallography Open Database"}, "ground_state": {"method": "r²SCAN", "program": "dft", "energy_above_hull_meV_per_atom": 4, "magnetic_order": "none"}, "notes_on_the_results": {"notes": ["No line or strength counts as a value, since the structure is unstable.", "The Born charges, as means over directions and each element's atoms, are 1.17 for Na, 2.55 for Zn, 4.62 for Zr and −1.18 for F. A line's dipole needn't follow from the mean Born charges, since their principal values run from −2.73 to −0.49 for F.", "An imaginary frequency means that in r²SCAN the crystal would distort along that vibration. Moving the atoms along the vibration at 66i cm⁻¹ would lower the space group to Cm."]}, "run_times": {"this_property": ["r²SCAN DFPT Γ-point phonons, permittivity and Born charges with their ground state (15 atoms, 48 k-points, further k-points of its own for the field's response): 30 s on 16 vCPUs (AMD EPYC)."]}}